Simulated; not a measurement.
{"formula": "Sr2CaIn2Bi4", "space_group": "C2/m", "property": "optical response and colour of a metal", "method": {"name": "r²SCAN+rVV10", "program": "dft", "known_error": "In our tests on 21 metals, its reflectance near 633 nm missed the measured one by 4 percentage points in the median, but by 19 to 28 in copper, TiN and AuAl₂, and in an earlier test by 38 in VN."}, "notes": ["The spectrum is that of independent particles, without local fields or spin–orbit coupling. The free electrons' damping isn't calculated, but taken as 0.1 eV. The transitions between bands are smeared by 0.1 eV, and their lifetimes, which would smooth peaks and dips, are left out.", "A reflectance is a flat surface's at normal incidence, and the colour is that of its mirror reflection in daylight. They and ε are means over polarisations. The film is free-standing and has that mean ε, and the sunlight is AM1.5G. The sphere is far smaller than the wavelength, and a value for a range is a mean over photon energy.", "The lowest plasmon is taken as the first energy at which ε₁ rises through zero with an ε₂ under 2, or under 5 if that zero is sharp. The strongest peak of energy loss can lie far higher. Over 8 eV ε₁ often grazes zero, so the plasmon can be many eV wide, and another zero could have counted. Its energy hasn't been tested against measurement."], "values": {"unscreened_plasma_energy_of_free_electrons_eV": 3.15, "least_unscreened_plasma_energy_over_polarisations_eV": 1.42, "polarisation_of_plasmon_and_onset": "in the direction in which the crystal conducts best", "lowest_plasmon_eV": 11.21, "interband_onset_eV": null, "reflectance_percent": {"450 nm": 49, "550 nm": 42, "633 nm": 42, "650 nm": 42}, "permittivity_at_633_nm": {"ε1": 9.0, "ε2": 14}, "interband_ε2": {"0.5 eV": 7.3, "0.75 eV": 9.5, "1 eV": 11, "1.25 eV": 10, "1.5 eV": 11, "2 eV": 14, "3 eV": 20, "5 eV": 5.9}, "colour_CIELAB": {"L*": 72, "a*": 1, "b*": -7, "C*": 7}, "sunlight_absorbed_by_an_opaque_piece_percent": 54, "daylight_through_a_10_nm_film_percent": 29, "width_of_hyperbolic_range_eV": 0.35, "absorption_of_a_small_sphere_in_water_um2_per_um3": {"400 to 700 nm": 10, "700 to 1350 nm": 6.1}, "mean_interband_ε2_from_800_to_2500_nm": 9.8}, "structure": {"cell": {"a": 16.843, "b": 4.955, "c": 7.604, "beta": 111.28}, "sites": [["Sr", "4i", 0.1281, 0, 0.5995], ["Ca", "2a", 0, 0, 0], ["In", "4i", 0.3341, 0, 0.0006], ["Bi", "4i", 0.2128, 0, 0.2328], ["Bi", "4i", 0.5087, 0, 0.2824]], "relaxed_in": "r²SCAN+rVV10", "starting_structure": "a calculated one from the Alexandria database"}, "ground_state": {"method": "r²SCAN+rVV10", "program": "dft", "energy_above_hull_meV_per_atom": 31, "magnetic_order": "none"}, "notes_on_the_results": {"notes": ["The free electrons' plasma energy is 3.15 eV (4.1 along c, 3.4 along b and 1.4 perpendicular to the bc plane). The plasmon is given for light polarised in the direction in which the crystal conducts best. That polarisation's ε₁ first rises through zero at 1.35 eV, but with an ε₂ of 9.0 that is too damped to count as a plasmon. The lowest zero that is sharp, or has little loss, is the plasmon at 11.21 eV.", "Up to 8 eV, the mean ε₂ of the transitions between bands has a local peak of 20 at 3.0 eV. For light polarised in the direction in which the crystal conducts best, the ε₂ of the transitions between bands is already over 1 at 0.3 eV, the lowest energy that is looked at, so no onset is given. A clear window, in which it stays under 1 just above the plasmon, is looked for only where the plasmon lies under 5 eV.", "At 633 nm, by axis, ε is 6.8 + 13i at 25° from c, 9.2 + 13i along b and 11 + 16i at 46° from a. Depending on the polarisation, the reflectance runs from 37 to 48%, a contrast of 11 points.", "The absorption of a small sphere of it in water has no strong, clear peak between 0.5 and 5 eV, but rises to 92 μm² per μm³ by 5 eV. The sphere's plasmon needs ε₁ near −3.5 and a small ε₂.", "From 0.40 eV to 0.75 eV the crystal is hyperbolic: ε₁ is negative for one polarisation and positive for another, and in both larger in size than ε₂. The loss matters least at 0.47 eV, where ε is −31 + 13i along b and 11 + 4.8i perpendicular to the bc plane. Its lower end is set by the positive ε₁, and just beyond it ε is 6.7 + 7.4i perpendicular to the bc plane. Its upper end is set by the negative ε₁, and just beyond it ε is −18 + 19i at 3° from c."]}, "run_times": {"this_property": ["r²SCAN+rVV10 single point with independent-particle optics (9 atoms, 225 k-points, 153 bands, k·p interpolation between the k-points): 51 s on 16 vCPUs (AMD EPYC)."]}}